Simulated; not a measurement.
{"formula": "SrPt3Ga4", "space_group": "P4/mmm", "property": "plasma frequency and Fermi velocity", "method": {"name": "r²SCAN", "program": "The DFT code and BoltzTraP2 26.3.1", "known_error": "In our tests on 28 metals, its plasma frequencies missed the measured ones by 13% in the median and were mostly too high, most of all in the magnets Fe and FeSn, at 1.7 and 2.6 times the measured."}, "notes": ["BoltzTraP2 interpolated the bands from 2156 irreducible k-points. The sums over the Fermi surface are at 300 K, without spin–orbit coupling. The plasma frequency is Drude's, unscreened. All electrons are taken to have one mean free path λ, which isn't calculated. Correlations that make electrons heavier are left out."], "structure": {"cell": {"a": 4.299, "c": 8.265}, "sites": [["Sr", "1a", 0, 0, 0], ["Pt", "1b", 0, 0, 0.5], ["Pt", "2h", 0.5, 0.5, 0.1665], ["Ga", "4i", 0, 0.5, 0.3271]], "relaxed_in": "r²SCAN", "starting_structure": "a calculated one from the Alexandria database"}, "values": {"plasma_frequency_eV": 5.68, "rms_fermi_velocity_1e5_m_per_s": 7.39, "resistivity_times_mean_free_path_1e-16_ohm_m2": 12.1, "lowest_plasma_frequency_eV": 4.26, "highest_plasma_frequency_eV": 6.27, "resistivity_times_mean_free_path_along_best_axis_1e-16_ohm_m2": 9.95, "resistivity_times_mean_free_path_along_worst_axis_1e-16_ohm_m2": 21.8}, "ground_state": {"method": "r²SCAN", "program": "dft", "energy_above_hull_meV_per_atom": 37, "magnetic_order": "none"}, "notes_on_the_results": {"notes": ["The plasma frequency is 6.27 eV in the ab plane and 4.26 along c, with a root mean square of 5.68. On their own k-mesh, these sums have 0.43 states per eV and atom at the Fermi level.", "The resistivity times λ is 9.95 × 10⁻¹⁶ Ω m² in the ab plane and 21.8 along c, with a harmonic mean of 12.1."]}, "run_times": {"this_property": ["r²SCAN single point with band energies, 2 runs (8 atoms, 294 k-points): 17 s (bands at 60 k-points) and 18 s (bands at 140 k-points) on 4 vCPUs (AMD EPYC).", "r²SCAN single point with band energies, 8 runs (8 atoms, 294 k-points): from 8 s (bands at 324 k-points) to 18 s (bands at 1,078 k-points) on 16 vCPUs (AMD EPYC), summing to 1.8 min.", "BoltzTraP2, band interpolation and Boltzmann transport, 5 runs (8 atoms, 7 bands): from 11 s (60 irreducible k-points) to 38 s (2,156 irreducible k-points) on 4 vCPUs, summing to 1.7 min.", "Together these used 37 vCPU-minutes."]}}